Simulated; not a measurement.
{"material": "amorphous Zr₄₃Ti₂₄Sc₁₉Hf₁₄ oxide", "family": "amorphous high-κ oxides", "design": {"base": "Zr", "second": "Ti", "second_percent": 24, "third": "Hf", "third_percent": 14, "fourth": "Sc", "fourth_percent": 19, "nitrogen": 0}, "nominal_atomic_percent": {"Hf": 4.82, "O": 65.58, "Sc": 6.54, "Ti": 8.26, "Zr": 14.8}, "method": "One cell of this glass, which learned potentials quenched from the melt and DFT then relaxed. One cell's values scatter about the glass's. Springs kept the hot anions from pairing. So fast a quench leaves more disorder than a real glass has, and the composition may really crystallise or unmix. VASP then calculated the cells in r²SCAN+rVV10 at one k-point, without spin. A cell counts as relaxed if no force is over 0.15 eV/Å. A learned potential proposes how the ions follow a strain or a field, and directions in which it slides are pinned. That can leave one cell's modulus a fifth too high. The moduli are Voigt's averages, an upper bound. Neighbours are counted within 1.32 times the cation's usual distance to its three nearest anions, and their means are over the cations. The mean bond length averages each kind of bond's median. The formation energy is from the elements' crystals and molecules, whose runs had their own cutoff and k-meshes, with no correction. The electrons' responses are plain r²SCAN's. The spectrum is of independent electrons on a finer mesh, with the empty bands raised by HSE06's shift. Tauc's line is fitted where α is 30,000 to 200,000 per cm, and no gap is given where it ends well below the cells' lowest transitions. The index is at 633 nm, from ε∞ in a finite field, with that spectrum's dispersion.", "check_against_measurements": {"summary": "Against measurements on dense films and bulk glasses of oxides and oxynitrides, this method's mean error, and its root-mean-square error in a change, were: density 1% low and 5% (45 cases); Young's modulus 18% low and 21% (29 cases); index 1% high and 3% (34 cases); dielectric constant κ 3% low and 37% (76 cases); Tauc gap 13% low and 23% (31 cases, and 1 with no value). Over amorphous materials of all sorts, they were 1% high and 2% for 50 bond lengths, and 1% high and 13% for 53 coordination numbers. No formation energy or thermal conductivity was compared.", "properties": {"density": {"bar": "met", "least_change_taken_as_resolved": "12%"}, "Young's modulus": {"bar": "missed, with an error in a change of 21% (23% among films), against a bar of 11% and 64% for predicting no change", "least_change_taken_as_resolved": "26%"}, "refractive index": {"bar": "missed, with an error in a change of 4.1% among films, against a bar of 3.5% and 19% for predicting no change", "least_change_taken_as_resolved": "7%"}, "dielectric constant κ": {"bar": "missed, with an error in a change of 37% (45% among films), against a bar of 15% and 90% for predicting no change", "least_change_taken_as_resolved": "57%"}, "Tauc gap": {"bar": "missed, with an error in a change of 23%, against a bar of 9% and 39% for predicting no change", "least_change_taken_as_resolved": "26%"}, "mean bond length": {"bar": "missed, with an error in a change of 2.7% among films, against a bar of 2% and 22% for predicting no change", "least_change_taken_as_resolved": "4%"}, "mean coordination number": {"bar": "missed, with an error in a change of 13% (15% among films), against a bar of 10% and 69% for predicting no change", "least_change_taken_as_resolved": "17%"}}}, "known_limit": "In the comparison with measurements, five of nine films with much La or Zr had a calculated κ of 1.6 to 1.8 times the measured one, though two of LaLuO₃ had a third too little. So a rise in κ that comes from adding either may not be real.", "atoms_in_the_cell": {"Hf": 5, "O": 63, "Sc": 6, "Ti": 8, "Zr": 14}, "density_g_per_cm3": 5.362, "youngs_modulus_gpa": 131.677, "mean_coordination": 6.242, "mean_bond_length_angstrom": 2.088, "formation_energy_ev_per_atom": -3.6, "static_dielectric_constant": 21.814, "refractive_index": 2.172, "tauc_gap_ev": 4.522, "bulk_modulus_gpa": 121.833, "shear_modulus_gpa": 49.883, "electronic_dielectric_constant": 4.536, "hse06_gap_between_levels_at_gamma_ev": 4.458, "failures": [], "structure_from_the_learned_potential": {"cubic_cell_side_angstrom": 10.591, "positions_angstrom": {"Hf": [[4.859, 7.605, 0.065], [7.409, 5.618, 5.468], [8.513, 3.024, 0.257], [1.844, 0.038, 1.799], [6.233, 2.087, 8.45]], "O": [[2.503, 9.866, 10.571], [7.275, 3.768, 9.026], [5.048, 5.556, 9.771], [4.165, 4.37, 1.931], [0.266, 8.31, 5.702], [1.67, 3.579, 2.814], [9.715, 0.782, 5.849], [8.996, 5.73, 4.05], [5.875, 0.074, 9.078], [3.459, 8.316, 5.661], [7.603, 7.483, 3.294], [0.574, 0.69, 3.435], [2.252, 8.851, 2.637], [3.098, 4.012, 10.171], [5.918, 9.648, 3.87], [10.418, 10.297, 1.258], [2.798, 6.326, 3.761], [1.109, 5.038, 5.511], [4.823, 7.576, 2.414], [6.712, 3.975, 1.11], [10.337, 2.96, 4.823], [8.96, 4.667, 6.599], [5.426, 1.854, 2.437], [9.141, 6.632, 8.862], [6.252, 9.141, 6.712], [7.086, 3.597, 5.221], [8.554, 7.333, 5.987], [7.911, 9.725, 1.712], [6.522, 5.952, 7.335], [0.471, 6.907, 3.727], [9.948, 2.538, 7.828], [0.58, 5.398, 1.509], [5.576, 6.648, 5.131], [3.587, 7.836, 8.697], [7.732, 1.404, 9.921], [0.516, 7.887, 10.585], [10.447, 2.574, 0.227], [4.395, 3.888, 4.437], [8.921, 3.833, 2.438], [3.614, 5.789, 6.847], [7.313, 1.309, 6.944], [9.283, 7.261, 1.374], [0.766, 5.007, 9.604], [3.268, 0.431, 3.341], [2.494, 2.365, 5.028], [8.401, 9.148, 9.746], [7.909, 1.65, 1.738], [2.559, 1.86, 1.281], [1.104, 6.655, 7.624], [5.469, 9.447, 0.864], [8.93, 9.476, 4.155], [6.144, 7.854, 8.943], [0.679, 9.362, 8.461], [6.682, 6.797, 0.678], [6.616, 5.067, 3.384], [2.056, 3.884, 7.738], [4.773, 2.843, 7.382], [2.911, 6.989, 0.301], [5.178, 2.239, 10.312], [8.718, 9.692, 7.389], [8.739, 5.099, 0.107], [7.895, 1.394, 4.255], [1.424, 0.756, 6.725]], "Sc": [[7.652, 10.28, 5.621], [3.875, 9.174, 3.868], [2.786, 5.566, 8.842], [1.815, 7.02, 2.073], [0.22, 4.611, 7.484], [9.967, 7.957, 7.495]], "Ti": [[6.472, 8.637, 2.521], [10.254, 6.197, 10.404], [0.874, 1.459, 5.114], [7.021, 9.441, 8.425], [9.328, 8.928, 0.612], [9.454, 7.674, 4.437], [4.863, 4.008, 0.291], [1.99, 8.573, 9.53]], "Zr": [[6.256, 0.739, 0.675], [4.985, 7.439, 6.981], [4.664, 5.73, 3.536], [7.198, 5.818, 9.251], [7.978, 5.748, 2.021], [6.966, 2.977, 3.171], [9.163, 0.421, 2.91], [10.367, 0.549, 7.742], [8.675, 2.677, 6.093], [3.416, 3.722, 6.327], [1.809, 6.989, 5.588], [0.19, 4.69, 3.681], [3.469, 2.483, 3.132], [1.464, 3.593, 0.712]]}}, "structure_relaxed_by_dft": {"cubic_cell_side_angstrom": 10.585, "positions_angstrom": {"Hf": [[4.858, 7.59, 0.061], [7.404, 5.623, 5.462], [8.494, 3.02, 0.247], [1.841, 0.035, 1.807], [6.215, 2.083, 8.444]], "O": [[2.518, 9.849, 0.001], [7.257, 3.762, 9.029], [5.036, 5.56, 9.762], [4.163, 4.389, 1.915], [0.266, 8.296, 5.709], [1.682, 3.6, 2.812], [9.708, 0.78, 5.856], [8.993, 5.741, 4.055], [5.862, 0.077, 9.069], [3.451, 8.318, 5.668], [7.602, 7.48, 3.289], [0.576, 0.683, 3.438], [2.251, 8.837, 2.629], [3.1, 4.008, 10.164], [5.91, 9.634, 3.866], [10.423, 10.284, 1.262], [2.814, 6.357, 3.763], [1.125, 5.021, 5.513], [4.826, 7.568, 2.382], [6.713, 3.965, 1.119], [10.338, 2.952, 4.819], [8.957, 4.676, 6.588], [5.419, 1.85, 2.425], [9.14, 6.625, 8.857], [6.25, 9.136, 6.707], [7.086, 3.603, 5.215], [8.541, 7.348, 5.981], [7.914, 9.721, 1.709], [6.52, 5.959, 7.323], [0.481, 6.899, 3.722], [9.938, 2.559, 7.834], [0.566, 5.395, 1.507], [5.569, 6.651, 5.118], [3.591, 7.842, 8.694], [7.727, 1.396, 9.899], [0.516, 7.881, 10.582], [10.428, 2.567, 0.259], [4.398, 3.885, 4.425], [8.916, 3.833, 2.454], [3.594, 5.801, 6.84], [7.301, 1.315, 6.935], [9.281, 7.256, 1.37], [0.768, 4.998, 9.606], [3.28, 0.42, 3.323], [2.499, 2.346, 5.019], [8.398, 9.136, 9.742], [7.901, 1.651, 1.727], [2.54, 1.861, 1.283], [1.106, 6.653, 7.638], [5.486, 9.43, 0.848], [8.941, 9.478, 4.152], [6.143, 7.851, 8.942], [0.656, 9.365, 8.484], [6.682, 6.777, 0.661], [6.615, 5.07, 3.383], [2.055, 3.882, 7.746], [4.777, 2.882, 7.371], [2.894, 6.97, 0.278], [5.18, 2.236, 10.301], [8.712, 9.687, 7.384], [8.737, 5.089, 0.105], [7.894, 1.388, 4.253], [1.42, 0.765, 6.741]], "Sc": [[7.65, 10.271, 5.62], [3.87, 9.156, 3.864], [2.781, 5.568, 8.841], [1.817, 7.011, 2.072], [0.211, 4.594, 7.5], [9.956, 7.953, 7.496]], "Ti": [[6.47, 8.629, 2.517], [10.249, 6.186, 10.416], [0.874, 1.45, 5.122], [7.018, 9.436, 8.428], [9.332, 8.92, 0.611], [9.456, 7.67, 4.433], [4.862, 4.007, 0.278], [1.995, 8.57, 9.529]], "Zr": [[6.251, 0.725, 0.67], [4.981, 7.449, 6.972], [4.665, 5.718, 3.524], [7.202, 5.819, 9.236], [7.969, 5.741, 2.019], [6.959, 2.972, 3.17], [9.163, 0.43, 2.899], [10.354, 0.552, 7.755], [8.669, 2.679, 6.086], [3.397, 3.726, 6.314], [1.818, 6.972, 5.603], [0.178, 4.678, 3.679], [3.466, 2.476, 3.123], [1.46, 3.592, 0.706]]}}, "run_times": ["melt and quench on the learned potential PET-MAD-S 1.6 (with VASP's single points, to correct its pressure), 6 runs (96 to 102 atoms): 6,128 to 10,470 s each on 4 vCPUs (AMD EPYC).", "r²SCAN+rVV10 relaxation in VASP, 6 runs (96 to 102 atoms): 484 to 1,971 s each on 16 vCPUs (AMD EPYC).", "r²SCAN response to a field in VASP, 4 runs (96 to 102 atoms): 1,230 to 2,163 s each on 16 vCPUs (AMD EPYC, Intel Xeon).", "r²SCAN+rVV10 force constants in VASP, 4 runs (96 to 102 atoms): 636 to 807 s each on 16 vCPUs (AMD EPYC, Intel Xeon).", "r²SCAN+rVV10 elastic constants in VASP, 6 runs (96 to 102 atoms): 1,171 to 1,468 s each on 16 vCPUs (AMD EPYC, Intel Xeon).", "HSE06 levels in VASP, 4 runs (96 to 102 atoms): 226 to 401 s each on 16 vCPUs (AMD EPYC, Intel Xeon).", "r²SCAN optical spectrum in VASP, 4 runs (96 to 102 atoms): 835 to 1,731 s each on 16 vCPUs (AMD EPYC, Intel Xeon)."]}